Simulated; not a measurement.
{"formula": "CaTiO3", "space_group": "I4/mcm", "property": "Raman spectrum", "method": {"name": "harmonic modes at Γ, from force constants, Born charges and Raman tensors by perturbation theory in r²SCAN, with Placzek's formula for a powder's areas at 532 nm and 300 K, off resonance", "program": "The DFT code, with our own scripts for the modes, their symmetries and their areas", "known_error": "In our tests on 40 insulators, half of 110 measured Raman lines were met within 1.4%, and nine in ten within 7%; none of those crystals had an imaginary mode at Γ."}, "notes": ["Strongest means of largest area. Widths aren't calculated, and a narrow line may stand taller.", "A mode whose frequency is imaginary or zero has no Raman strength.", "Only a few kinds of bond are examined in naming a mode's motion, so it may also stretch others.", "A negative frequency is an imaginary one.", "The remaining notes are on the crystal's structure and ground state.", "The gap in r²SCAN is typically 20 to 30% too narrow, by our tests."], "caution": "Some of these results are doubtful; see the notes after them.", "structure": {"cell": {"a": 5.362, "c": 7.778}, "sites": [["Ca", "4b", 0, 0.5, 0.25], ["Ti", "4c", 0, 0, 0], ["O", "4a", 0, 0, 0.25], ["O", "8h", 0.1914, 0.6914, 0]], "relaxed_in": "r²SCAN", "starting_structure": "a calculated one from the Materials Project"}, "values": {"lines_allowed_by_symmetry": 7, "strongest_line_cm-1": null, "strongest_line_percent_of_area": null, "strongest_line_efficiency_1e-9_per_cm_per_sr": null, "total_efficiency_1e-9_per_cm_per_sr": null, "lines": [{"frequency_cm-1": -106, "symmetry": "Eg", "area_percent_of_strongest": null, "kinetic_energy_and_motion": "O 90%"}, {"frequency_cm-1": 193, "symmetry": "Eg", "area_percent_of_strongest": null, "kinetic_energy_and_motion": "Ca 88%"}, {"frequency_cm-1": 214, "symmetry": "B2g", "area_percent_of_strongest": null, "kinetic_energy_and_motion": "Ca 100%"}, {"frequency_cm-1": 293, "symmetry": "A1g", "area_percent_of_strongest": null, "kinetic_energy_and_motion": "O 100%"}, {"frequency_cm-1": 455, "symmetry": "Eg", "area_percent_of_strongest": null, "kinetic_energy_and_motion": "O 99%"}, {"frequency_cm-1": 471, "symmetry": "B2g", "area_percent_of_strongest": null, "kinetic_energy_and_motion": "O 100%"}, {"frequency_cm-1": 526, "symmetry": "B1g", "area_percent_of_strongest": null, "kinetic_energy_and_motion": "O 100%; stretches Ti–O"}], "optical_modes_by_where_symmetry_allows_them": {"Raman": "A1g + B1g + 2B2g + 3Eg", "infrared": "3A2u + 5Eu", "neither Raman nor infrared": "A1u + 2A2g + B1u"}, "mean_electronic_permittivity": 5.65}, "measured": ["Measured on CaTiO3 (Pnma): electronic permittivity 5.7 (single crystal, infrared reflectivity fit).", "Measured on CaTiO3 (perovskite, Pnma): electronic permittivity 6.3.", "Measured on CaTiO3 (Pnma): electronic permittivity 6 (300 K)."], "ground_state": {"method": "r²SCAN", "program": "dft", "energy_above_hull_meV_per_atom": 18, "magnetic_order": "none"}, "notes_on_the_results": {"notes": ["By the unsettled areas, the line of largest area above 50 cm⁻¹, at 214 cm⁻¹ and of symmetry B2g, has an efficiency of 191 × 10⁻⁹ per cm and steradian, and 41% of the area of all the lines above 50 cm⁻¹. Together, they have 463 × 10⁻⁹ per cm and steradian.", "No strongest line or area counts as a value, since the structure is unstable as calculated.", "In the vibration at 214 cm⁻¹, with the largest move of an atom taken as 0.1 Å, the first-order changes of length include −0.08 to +0.08 Å for Ca–O (2.43 to 2.68 Å long, and changing most at 2.43).", "For the three strongest lines by the unsettled areas, the sites with at least 15% of the kinetic energy are: Ca (100%) in the B2g line at 214 cm⁻¹; O2 (100%) in the B1g line at 526 cm⁻¹; O2 (100%) in the A1g line at 293 cm⁻¹. An element's sites are numbered in the structure's order.", "With a least direct gap of only 2.74 eV in r²SCAN, the Raman strengths are rough, and in our test a gap of 1.2 eV gave ZnO the wrong strongest line. They grow fast as a gap narrows, so any error in the gap shows in them, and a laser of 2.33 eV that is near the real gap, or above it, gives other strengths, by resonance.", "An imaginary frequency means that in r²SCAN the crystal would distort along that vibration. Moving the atoms along the vibration at 106i cm⁻¹ would lower the space group to C2/c or C2/m, or further, depending on how its components are combined.", "An imaginary mode, Eu at 40i cm⁻¹, isn't Raman-active, and so isn't among the lines.", "Its harmonic spectrum, by frozen waves, has a mode of 106i cm⁻¹ at Γ, so the crystal may distort at 0 K, and all of this is for the undistorted structure.", "The remaining notes are on the crystal's structure and ground state.", "The crystal lies 18 meV per atom above another structure of this formula, a measured one (COD 1567488) in space group Pnma."]}, "run_times": {"this_property": ["r²SCAN DFPT Γ-point phonons, permittivity and Born charges with their ground state (10 atoms, 5×5×5 k-mesh, further k-points of its own for the field's response): 30 s on 4 vCPUs (Intel Xeon 6975P-C).", "r²SCAN DFPT Raman tensors and χ⁽²⁾ with their ground state (10 atoms, 5×5×5 k-mesh, further k-points of its own for the field's response): 31 s on 16 vCPUs (AMD EPYC).", "Together these used 10 vCPU-minutes."]}}